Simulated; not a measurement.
{"formula": "Ba6Sb2I3Br", "space_group": "C2/m", "property": "electric field gradients and quadrupole couplings", "method": {"name": "r²SCAN+rVV10", "program": "dft", "known_error": "In our tests on 74 crystals, 83 quadrupole couplings of various elements lay typically 10% from the measured ones, and within 25% four times in five, though small ones can be far off."}, "notes": ["The gradients are for atoms at rest. Vzz is the tensor's principal value of largest size. A coupling is the size of eQVzz/h, for the isotope's tabulated quadrupole moment Q (Stone, IAEA, INDC(NDS)-0833, 2021). A site's number counts its element's sites in the structure's order.", "Spin–orbit coupling is left out, which can move the gradients at and beside Sb and I. In our tests it moved some heavy elements' by next to nothing, and Bi's in Bi₂Se₃ by over half."], "structure": {"cell": {"a": 21.552, "b": 4.972, "c": 9.786, "beta": 104.36}, "sites": [["Ba", "4i", 0.1622, 0, 0.5925], ["Ba", "4i", 0.1728, 0, 0.0666], ["Ba", "4i", 0.4961, 0, 0.2582], ["Sb", "4i", 0.3375, 0, 0.177], ["I", "2a", 0, 0, 0], ["I", "4i", 0.3331, 0, 0.6691], ["Br", "2c", 0, 0, 0.5]], "relaxed_in": "r²SCAN+rVV10", "starting_structure": "a calculated one from the Alexandria database"}, "values": {"sites": {"Ba1": {"Vzz_1e21_V_per_m2": 8.31, "asymmetry": 0.55, "isotope": "137Ba", "quadrupole_coupling_size_MHz": 47.4, "highest_NQR_line_MHz": 24.9}, "Ba2": {"Vzz_1e21_V_per_m2": 3.5, "asymmetry": 0.07, "isotope": "137Ba", "quadrupole_coupling_size_MHz": 20.0, "highest_NQR_line_MHz": 9.98}, "Ba3": {"Vzz_1e21_V_per_m2": -8.97, "asymmetry": 0.09, "isotope": "137Ba", "quadrupole_coupling_size_MHz": 51.2, "highest_NQR_line_MHz": 25.6}, "Sb": {"Vzz_1e21_V_per_m2": -3.25, "asymmetry": 0.72, "isotope": "121Sb", "quadrupole_coupling_size_MHz": 42.7, "highest_NQR_line_MHz": 11.8}, "I1": {"Vzz_1e21_V_per_m2": -5.49, "asymmetry": 0.5, "isotope": "127I", "quadrupole_coupling_size_MHz": 91.4, "highest_NQR_line_MHz": 26.2}, "I2": {"Vzz_1e21_V_per_m2": -4.05, "asymmetry": 0.09, "isotope": "127I", "quadrupole_coupling_size_MHz": 67.4, "highest_NQR_line_MHz": 20.2}, "Br": {"Vzz_1e21_V_per_m2": -3.43, "asymmetry": 0.08, "Vzz_axis": "at 31° to its shortest bond (to Ba)", "isotope": "79Br", "quadrupole_coupling_size_MHz": 25.6, "highest_NQR_line_MHz": 12.8}}}, "ground_state": {"method": "r²SCAN+rVV10", "program": "dft", "energy_above_hull_meV_per_atom": 20, "magnetic_order": "none"}, "notes_on_the_results": {"notes": ["By Löwdin's projections, Br's p orbital along the axis of Vzz holds 1.79 electrons, and the two across it 1.78 each on average. These counts move charge from anions to cations, so they compare only between sites with like neighbours, and to about 0.03 electron. In our tests an imbalance of under 0.2 electron followed the gradient poorly.", "At Ba1, Ba2, Ba3, Sb, I1 and I2, a coarser mesh of k-points may change the gradient by up to a quarter, or by 0.04 × 10²¹ V/m² where it is small."]}, "run_times": {"this_property": ["r²SCAN+rVV10 single point with electric field gradients, 2 runs (12 atoms): 33 s (200 k-points) and 54 s (450 k-points) on 16 vCPUs (Intel Xeon).", "r²SCAN+rVV10 single point (12 atoms, 200 k-points): 37 s on 16 vCPUs (Intel Xeon).", "Together these used 33 vCPU-minutes."]}}